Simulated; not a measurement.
{"formula": "Mg3Pt12Ga", "space_group": "P4/mmm", "property": "relaxed structure and formation energy", "method": {"name": "r²SCAN", "program": "our DFT code", "known_error": "On alloys and other crystals with few anions or none in our tests, it missed measured formation enthalpies by 0.05 eV per atom and volumes by 1.5% on average. Its competing phases and elements may have used any of our builds. Put on one zero, their energies agreed within 0.13 meV per atom in nine of ten, but about one magnetic run in fifty ended in another state."}, "notes": ["A learned potential took the relaxation's first steps, and DFT finished it. No distortion of lower symmetry was looked for, except any that an order of spins or orbitals brings, so the crystal may be unstable against one.", "The values with spin–orbit coupling rest on a further run, with no atom moved. All the others leave it out. In our tests on six compounds, our DFT code and VASP differed by 0.01 eV per atom on average in the coupling's effect on the formation energy.", "The hull is built from a list of measured and predicted phases of these elements, in the same method. Most of those were relaxed by a learned potential and then loosely by DFT, which in a few left the potential's cell as it was.", "In our tests the cohesive energies of 22 transition metals missed by 0.4 eV per atom on average, and a compound carries its elements' errors in proportion.", "The states at the Fermi level are averaged over about 0.1 eV.", "A label such as Mg1 counts that element's sites, in the structure's order.", "The formation energy is relative to hcp Mg, fcc Pt and α-Ga.", "Our list of phases has no other structure of this formula, so none was compared."], "values": {"formation_energy_eV_per_atom": -0.584, "energy_above_hull_meV_per_atom": 5, "cohesive_energy_eV_per_atom": 5.34, "band_gap_eV": 0.0, "states_at_fermi_level_per_eV_per_atom": 0.83, "unenhanced_sommerfeld_coefficient_mJ_per_K2_per_mol_of_atoms": 1.95, "density_g_per_cm3": 17.08, "volume_Å3_per_atom": 15.09, "magnetic_order": "none", "formation_energy_with_spin_orbit_eV_per_atom": -0.553, "band_gap_with_spin_orbit_eV": 0.0, "states_at_fermi_level_with_spin_orbit_per_eV_per_atom": 0.86, "dimensions_of_bonding": 3, "is_polar": false, "nearest_neighbours_Å": {"Pt–Ga": 2.76, "Pt–Pt": 2.76, "Mg–Pt": 2.77}, "neighbours": {"Mg1 and Mg2": "12 Pt at 2.77 to 2.78 Å [cuboctahedron]", "Pt1, Pt3 and Pt4": "4 Mg at 2.77 to 2.78 Å and 8 Pt at 2.77 to 2.78 Å [cuboctahedron]", "Pt2": "8 Pt at 2.76 Å and 4 Ga at 2.77 Å [cuboctahedron]", "Pt5": "8 Pt (2 at 2.76, 4 at 2.77 and 2 at 2.78 Å), 2 Ga at 2.76 Å and 2 Mg at 2.78 Å [cuboctahedron]", "Ga": "12 Pt (8 at 2.76 and 4 at 2.77 Å) [cuboctahedron]"}, "shortest_distances_of_other_pairs_Å": {"Mg–Ga": 3.9, "Mg–Mg": 3.92, "Ga–Ga": 3.92}, "lowest_mixture_of_other_formulas": [{"formula": "MgPt3", "space_group": "Pm-3m", "share_of_atoms": 0.75, "formation_energy_eV_per_atom": -0.625, "structure_is_from": "the Materials Project"}, {"formula": "Pt3Ga", "space_group": "P4/mbm", "share_of_atoms": 0.25, "formation_energy_eV_per_atom": -0.48, "structure_is_from": "the Materials Project"}], "energy_above_that_mixture_meV_per_atom": 5}, "structure": {"cell": {"a": 3.924, "c": 15.688}, "sites": [["Mg", "1a", 0, 0, 0], ["Mg", "2g", 0, 0, 0.2512], ["Pt", "1c", 0.5, 0.5, 0], ["Pt", "1d", 0.5, 0.5, 0.5], ["Pt", "2h", 0.5, 0.5, 0.251], ["Pt", "4i", 0, 0.5, 0.1254], ["Pt", "4i", 0, 0.5, 0.3767], ["Ga", "1b", 0, 0, 0.5]], "relaxed_in": "r²SCAN", "before_relaxation": {"source": "a calculated one from the Alexandria database", "space_group": "P4/mmm", "cell": {"a": 3.96, "c": 15.808}, "sites": [["Mg", "1a", 0, 0, 0], ["Mg", "2g", 0, 0, 0.2509], ["Pt", "1c", 0.5, 0.5, 0], ["Pt", "1d", 0.5, 0.5, 0.5], ["Pt", "2h", 0.5, 0.5, 0.2509], ["Pt", "4i", 0, 0.5, 0.1253], ["Pt", "4i", 0, 0.5, 0.3765], ["Ga", "1b", 0, 0, 0.5]]}}, "notes_on_the_results": {"notes": ["The relaxed crystal is itself among the listed phases, one from Alexandria.", "No lower state came from starting with parallel or opposed spins."]}, "run_times": {"relaxation_and_ground_state": ["The learned potential PET-MAD, first guess at the structure, which DFT may not use (16 atoms): 14 s on 4 vCPUs (AMD EPYC).", "Our DFT code, r²SCAN single point, 2 runs (16 atoms): 24 s (32 k-points, spin-polarised) and 26 s (243 k-points, light settings) on 4 vCPUs (Intel Xeon).", "Our DFT code, r²SCAN single point, 13 runs (16 atoms): from 13 s (243 k-points, spin-polarised, light settings) to 40 s (864 k-points) on 16 vCPUs (Intel Xeon), summing to 4.6 min.", "Our DFT code, r²SCAN relaxation (16 atoms, 196 k-points, 5 steps): 18 s on 16 vCPUs (Intel Xeon).", "Our DFT code, r²SCAN single point with band energies (16 atoms, 196 k-points, bands at 111 k-points): 27 s on 16 vCPUs (Intel Xeon).", "Our DFT code, r²SCAN single point with density of states (16 atoms, 98 k-points, 784-point k-mesh for the density of states): 15 s on 16 vCPUs (Intel Xeon).", "Our DFT code, r²SCAN+SOC single point with density of states (16 atoms, 98 k-points, 784-point k-mesh for the density of states): 54 s on 16 vCPUs (Intel Xeon).", "Together these used 1.8 vCPU-hours."]}}